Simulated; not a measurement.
{"formula": "CuN3", "space_group": "I4_1/amd", "property": "the gap's shift by zero-point motion and by warming, and its slope", "method": {"name": "the gap with temperature, starting from the crystal as relaxed in r²SCAN", "program": "VASP 6.6.1; our DFT code; the learned potential PET-OMAD; the learned potential PET-MAD", "settings": {"functional": "r2SCAN"}, "run_in": "r²SCAN", "in_general": "Second-order perturbation theory (Allen, Heine and Cardona, non-adiabatic) shifts the ground state's band edges by PBEsol's or r²SCAN's harmonic phonons, corrected for long polar waves. Thermal expansion comes from a learned potential, which relaxes the crystal itself, and its effect from the ground state's method. Anharmonicity, spin–orbit coupling and excitons are omitted. PBE's zero-point shifts mostly lie within 25% of measured ones (Miglio and others, 2020), and slopes are usually too gentle. A run that names no functional takes r²SCAN where the tool allows that for the crystal, and otherwise PBEsol. In our tests on 15 crystals, r²SCAN's zero-point shifts were 40% over measured ones at the median. PBEsol's shifts are ABINIT's or Quantum ESPRESSO 7.5's, with our own pseudopotentials. r²SCAN's are VASP's, from displaced supercells. Our scripts join the sums and work out α, the expansion, supercells' force constants and, outside ABINIT, the longest waves."}, "structure": {"origin_choice": 2, "cell": {"a": 8.355, "c": 5.779}, "sites": [["Cu", "8c", 0, 0, 0], ["N", "8d", 0, 0, 0.5], ["N", "16h", 0, 0.0562, 0.6864]], "relaxed_in": "r²SCAN", "starting_structure": "a measured one from the Crystallography Open Database"}, "values": {"zero-point_shift_of_the_gap_with_r²SCAN's_phonons_in_meV": null, "shift_of_the_gap_at_300_K_from_the_static_crystal's_with_r²SCAN's_phonons_in_meV": null, "change_of_the_gap_with_temperature_near_300_K_with_r²SCAN's_phonons_in_meV/K": null, "change_of_the_gap_with_temperature_near_300_K_at_a_fixed_lattice_with_r²SCAN's_phonons_in_meV/K": null, "zero-point_shift_of_the_gap_at_a_fixed_lattice_with_r²SCAN's_phonons_in_meV": null, "shift_of_the_gap_at_300_K_at_a_fixed_lattice_with_r²SCAN's_phonons_in_meV": null, "band_gap_at_300_K_with_r²SCAN's_phonons_in_eV": null, "Fröhlich_coupling_α_of_the_more_strongly_coupled_carrier_with_r²SCAN's_phonons": null}, "notes_on_the_results": {"notes": ["The gap with temperature, by the non-adiabatic theory of Allen, Heine and Cardona in VASP, with r²SCAN's electrons and harmonic phonons in the ground state's own cell: no result. In r²SCAN it has an imaginary phonon, of 10i meV, away from Γ, so there are no harmonic vibrations to average over. That phonon's wave vector is (1, 0, 0), in the reciprocal axes of the printed cell."]}, "run_times": {"this_calculation": ["Our DFT code, r²SCAN single point (16 atoms, 108 k-points): 6 s on 4 vCPUs (AMD EPYC).", "Our DFT code, r²SCAN DFPT permittivity and Born charges with their ground state (16 atoms, 108 k-points, 576-point k-mesh for the field's response in a reduced basis): 3.3 min on 16 vCPUs (AMD EPYC).", "The learned potential PET-OMAD, relaxation, and quasi-harmonic phonons in supercells (16-atom unit cell): 1.9 min on 4 vCPUs (AMD EPYC).", "The learned potential PET-MAD, relaxation, and quasi-harmonic phonons in supercells (16-atom unit cell): 3.1 min on 4 vCPUs (AMD EPYC)."]}}